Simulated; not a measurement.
{"formula": "Rh2PdPt9", "space_group": "P4/mmm", "property": "magnetic ground state among collinear orders", "method": {"name": "r²SCAN", "program": "dft", "known_error": "On metals with no moment on V to Ni or in an f shell in our tests, it told rightly whether a magnet has a net moment or is an antiferromagnet in 4 of 7, gave moments to 7 of 18 that have no magnetic order, and made weak magnets' moments several times too large. Its competing phases and elements may have used any of our builds. Put on one zero, their energies agreed within 0.13 meV per atom in nine of ten, but about one magnetic run in fifty ended in another state."}, "notes": ["The moments are spins alone, and a site's is that within a sphere whose radius is about 0.4 of its atom's shortest bond.", "A label such as Pt1 counts that element's sites, in the structure's order.", "r²SCAN can give a metal moments that are too large, or that the real one lacks, and can choose the wrong order."], "caution": "Some of these results are doubtful; see the notes after them.", "values": {"magnetic_order": "ferromagnetic", "kind_of_order_is_decided_in_this_method": true, "net_moment_μB_per_formula_unit": 6.4, "magnetisation_T": 0.41, "site_moments_μB": {"Rh": 1.08, "Pd": 0.35, "Pt1": 0.43, "Pt2": 0.49, "Pt3": 0.47, "Pt4": 0.43}, "spin_polarisation_at_fermi_level_percent": -18, "list_of_orders": [{"order": "parallel spins", "energy_meV_per_magnetic_atom": 0}, {"order": "spins opposed in all of the Pt3–Pt3 pairs at 3.90 Å and none of the Rh–Rh pairs at 3.92 Å (0.8 μB on Rh, no moment on Pd and 0.2 μB on only 2/3 of the Pt)", "energy_meV_per_magnetic_atom": 45}, {"order": "spins opposed in all of the Rh–Rh pairs at 3.92 Å (0.4 μB on Rh, 0.1 μB on Pd and no moment on Pt)", "energy_meV_per_magnetic_atom": 69}]}, "structure": {"cell": {"a": 3.917, "c": 11.793}, "sites": [["Rh", "2g", 0, 0, 0.3326], ["Pd", "1a", 0, 0, 0], ["Pt", "1c", 0.5, 0.5, 0], ["Pt", "2e", 0, 0.5, 0.5], ["Pt", "2h", 0.5, 0.5, 0.3346], ["Pt", "4i", 0, 0.5, 0.1689]], "relaxed_in": "r²SCAN", "starting_structure": "a calculated one from the Alexandria database"}, "ground_state": {"method": "r²SCAN", "program": "dft", "energy_above_hull_meV_per_atom": 9}, "notes_on_the_results": {"notes": ["By their coarse meshes of k-points, the list's energies can be several meV off.", "The polarisation is averaged over about 0.1 eV, and is negative since it favours the minority spin.", "This is the lowest state found from 42 collinear starts. The list's distances and energies, per Rh, are from rougher runs with fewer k-points, on the structure relaxed from parallel spins. With the two compared states relaxed and with the full k-points, the best other state lies 14.4 meV per Rh higher. The list leaves out the state without moments, which lies at +70.", "Its bands and formation energy have no values with spin–orbit coupling, since the run with it ended with other moments than the run without, which may or may not be the coupling's doing.", "The sizes of their spin moments in μB with the coupling, and in brackets without it, are: Rh 0.54 (1.17), Pd 0.15 (0.38), Pt 0.22 (0.48), net 3.11 (6.78) per formula unit.", "The ground state leaves out spin–orbit coupling, which is strong on Rh, and can change or remove the moments, and with them the order and any gap."]}}